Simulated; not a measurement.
{"formula": "C16H14N4NiO6S4", "space_group": "P-1", "property": "Bader charges", "method": {"name": "r²SCAN+rVV10, with Bader's analysis of the density", "program": "our DFT code", "known_error": "In our tests on over 100 crystals, our DFT code's and VASP's mean charges of an element differed by 0.01 e in the median, and by about 0.3 e at most, in perchlorates, where our DFT code's match a calculation with all the electrons."}, "notes": ["Sites are numbered by element in the order of the structure's list, and are given only where an element's atoms differ by 0.05 e or more.", "A Bader charge is not an oxidation state: in a salt it's usually smaller, and in an alloy it also counts how the atoms share the space.", "Our own script averages the atoms' charges, and gives any maximum of the density on a bond between two like atoms of a non-metal or metalloid to those atoms."], "caution": "The crystal's structure or ground state is in some doubt; see the notes after the results.", "structure": {"cell": {"a": 5.427, "b": 7.885, "c": 11.814, "alpha": 107.16, "beta": 98.56, "gamma": 91.28}, "sites": [["Ni", "1a", 0, 0, 0], ["C", "2i", 0.127, 0.5166, 0.366], ["C", "2i", 0.1494, 0.5815, 0.1857], ["C", "2i", 0.3145, 0.1632, 0.5794], ["C", "2i", 0.3361, 0.6286, 0.4234], ["C", "2i", 0.361, 0.6931, 0.2381], ["C", "2i", 0.4536, 0.7194, 0.3589], ["C", "2i", 0.46, 0.2158, 0.1808], ["C", "2i", 0.4836, 0.254, 0.0627], ["O", "2i", 0.179, 0.1981, 0.4963], ["O", "2i", 0.3345, 0.6529, 0.9406], ["O", "2i", 0.379, 0.7156, 0.7311], ["N", "2i", 0.0387, 0.4991, 0.2508], ["N", "2i", 0.2663, 0.0271, 0.62], ["H", "2i", 0.0279, 0.4363, 0.4068], ["H", "2i", 0.0646, 0.5557, 0.0933], ["H", "2i", 0.12, 0.5843, 0.7918], ["H", "2i", 0.107, 0.9451, 0.5825], ["H", "2i", 0.3876, -0.0026, 0.6839], ["H", "2i", 0.4066, 0.6471, 0.5173], ["H", "2i", 0.4517, 0.7548, 0.1832], ["S", "2i", 0.2049, 0.0825, 0.1815], ["S", "2i", 0.2477, 0.1642, 0.9435]], "relaxed_in": "r²SCAN+rVV10", "starting_structure": "a measured one from the Crystallography Open Database"}, "values": {"mean_charges_e": {"Ni": 0.58, "C": 0.53, "O": -1.21, "N": -1.35, "H": 0.3, "S": -0.15}, "charges_of_unlike_sites_e": {"C1": 0.51, "C2": 0.51, "C3": 1.58, "C4": 0.03, "C5": 0.02, "C6": -0.02, "C7": 0.79, "C8": 0.8, "H1": 0.16, "H2": 0.15, "H3": 0.55, "H4": 0.52, "H5": 0.46, "H6": 0.14, "H7": 0.14}, "mean_basin_volumes_Å3": {"Ni": 13.0, "C": 8.8, "O": 17.3, "N": 15.0, "H": 4.0, "S": 25.6}}, "ground_state": {"method": "r²SCAN+rVV10", "program": "our DFT code", "energy_above_hull_meV_per_atom": 201, "magnetic_order": "none"}, "notes_on_the_results": {"notes": ["The remaining notes are on the crystal's structure and ground state.", "In our tests on crystals of molecules, so narrow a gap in r²SCAN+rVV10 was typically 40 to 50% narrower than HSE06's."]}, "run_times": {"this_property": ["Our DFT code, r²SCAN+rVV10 single point with Bader charges (45 atoms, 96 k-points): 52 s on 16 vCPUs (Intel Xeon)."]}}